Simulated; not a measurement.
{"formula": "Ba2Ca4Ni", "space_group": "I4/mmm", "property": "Bader charges", "method": {"name": "r²SCAN, with Bader's analysis of the density", "program": "our DFT code", "known_error": "In our tests on over 100 crystals, our DFT code's and VASP's mean charges of an element differed by 0.01 e in the median, and by about 0.3 e at most, in perchlorates, where our DFT code's match a calculation with all the electrons."}, "notes": ["Sites are numbered by element in the order of the structure's list, and are given only where an element's atoms differ by 0.05 e or more.", "A Bader charge is not an oxidation state: in a salt it's usually smaller, and in an alloy it also counts how the atoms share the space.", "Our own script averages the atoms' charges, and gives any maximum of the density on a bond between two like atoms of a non-metal or metalloid to those atoms.", "The remaining notes are on the crystal's structure and ground state.", "r²SCAN can give a metal moments that are too large, or that the real one lacks, and can choose the wrong order."], "caution": "Some of these results are doubtful; see the notes after them.", "values": {"mean_charges_e": null}, "structure": {"cell": {"a": 5.522, "c": 21.976}, "sites": [["Ba", "4e", 0, 0, 0.3177], ["Ca", "4c", 0, 0.5, 0], ["Ca", "4e", 0, 0, 0.1218], ["Ni", "2a", 0, 0, 0]], "relaxed_in": "r²SCAN", "starting_structure": "a calculated one from the Alexandria database"}, "ground_state": {"method": "r²SCAN", "program": "our DFT code", "energy_above_hull_meV_per_atom": 92, "magnetic_order": "ferromagnetic", "kind_of_order_is_decided_in_this_method": false}, "notes_on_the_results": {"notes": ["A run for this analysis departs from the ground state's: a moment differs by 0.43 μB. So one of the two isn't converged, or they are in different states. For that reason its figures, which follow, don't count as the crystal's values.", "Bader charges, in e, as each element's mean: Ba +0.70, Ca +0.48 and Ni −3.33.", "Where an element's atoms differ, their charges by site are: Ca1 +1.03 and Ca2 −0.06.", "The atoms' regions have mean volumes, in Å³, of: Ba 51.8, Ca 40.1 and Ni 71.0.", "The remaining notes are on the crystal's structure and ground state.", "The magnetic order is undecided, since no order with opposed spins was tried."]}, "run_times": {"this_property": ["Our DFT code, r²SCAN single point with Bader charges, 2 runs (7 atoms, 243 k-points, spin-polarised): 4.5 to 4.9 min each on 4 vCPUs (Intel Xeon)."]}}